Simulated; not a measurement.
{"formula": "Rb2CuCl4", "space_group": "Cmce", "property": "the elastic constants, and the bulk, shear and Young's moduli", "method": {"name": "small strains, starting from the crystal as relaxed in BLYP", "program": "our DFT code", "run_in": "BLYP", "as_run": ["Our DFT code strained the relaxed crystal, in BLYP."], "in_general": "The cell is strained slightly along each independent direction, its atoms are relaxed, and the elastic constants are read from the stresses, in the ground state's own method and magnetic order. The moduli are Hill's means for a dense polycrystal at 0 K. They say how a perfect crystal gives at first, and nothing of when it yields or breaks. Our DFT code, VASP or ABINIT gives the forces and stresses, and our own scripts fit the constants to them. Outside our DFT code they also relax the atoms, and they correct VASP's stress for its cutoff."}, "notes": ["Our DFT code strained the relaxed crystal, in BLYP."], "caution": "Some of these results are doubtful; see the notes after them.", "values": {"bulk_modulus_in_GPa": null, "shear_modulus_in_GPa": null, "Young's_modulus_in_GPa": null}, "structure": {"cell": {"a": 15.95, "b": 7.577, "c": 7.577}, "sites": [["Rb", "8d", 0.363, 0, 0], ["Cu", "4a", 0, 0, 0], ["Cl", "8d", 0.1515, 0, 0], ["Cl", "8f", 0, 0.215, 0.215]], "relaxed_in": "BLYP", "starting_structure": "a measured one from the Crystallography Open Database"}, "notes_on_the_results": {"notes": ["Stiffness: a strain of about 1% moves atoms by up to 0.19 Å, too far for the stresses to be taken as linear in it, so there are no reliable elastic constants. The crystal is very soft along that motion, or unstable. Atoms of the site Cl1 move furthest, one of them roughly along b, under the strain ε₂ = +1%, ε₅ = −1.5% (x along a and y in the plane of a and b).", "A linear fit to the stresses all the same gives, in GPa, C₁₁ = 29.1, C₁₂ = 8.4, C₁₃ = 8.1, C₂₂ = 6.5, C₂₃ = 6.4, C₃₃ = 15.4, C₄₄ = 8.2, C₅₅ = 4.6, C₆₆ = 5.2 (atoms relaxed under strains of about 1%, x along a and y in the plane of a and b). Hill's mean of those gives a bulk modulus of 8.5 GPa and a shear modulus of 4.4 GPa. These numbers may be far off, and don't count as results."]}, "run_times": {"this_calculation": ["Our DFT code, BLYP relaxation in a fixed cell for the elastic constants, 7 runs (14 atoms, 9×9×9 k-mesh, spin-polarised): from 40 s (1 step) to 7.5 min (13 steps) on 16 vCPUs, summing to 28 min."]}}